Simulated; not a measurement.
{"step": "Ru(cod)(CO)3* → Ru(CO)3* + cod*", "covered_by": "CO*, 12 in the cell, or 7.5 a nm²", "abbreviations": {"cod": "1,5-cyclooctadiene, C8H12"}, "face": "Ru(0001)", "about": "Part of a network of reactions for the thermal atomic layer deposition of Ru on itself. The slab was cut from the crystal at rev-vdW-DF2's lattice (a = 2.711, c = 4.276 Å), and is 6.4 Å thick, with its lowest 50% of atoms held. In rev-vdW-DF2's tests of this slab with Cl, CO and an adatom, a finer k-mesh than the energies' moved an energy of adsorption by up to 0.01 eV (0.5%), a wider cell (where the site was the same) by 0.01 eV (0.6%), and more held layers by 0.07 eV (3.3%), where the percentages are of those energies' mean size.", "method": "Plane-wave PAW DFT in our DFT code. rev-vdW-DF2 made the structures and vibrations, from starts that learned potentials proposed, and r²SCAN+rVV10, optB88-vdW and RPBE are single points on those structures. optB88-vdW is close kin to rev-vdW-DF2, so their agreement shows little. RPBE has no dispersion, so it binds large fragments too weakly, to the slab and to each other. A star marks what is adsorbed. Energies are electronic, with no zero-point energy unless they say so. PET-MAD ran with D3 dispersion. The slab is Ru100, with its lowest 50 atoms held, in a cell of 1.59 nm² by 27.5 Å, with a dipole correction. Its k-mesh is 2×2 shifted for structures and 3×3 shifted for energies, which are extrapolated from a Gaussian smearing of 0.2 eV. Each energy had a search for lower electronic states. rev-vdW-DF2's also tested for a magnet, and the other methods have spin only where it found one. In a bond or a structure the slab's atoms are marked (s) and the layer's (l), and z is from the slab's highest atom under the layer alone. Atoms count as bonded within 1.22 times the sum of their covalent radii plus 0.1 Å, and hollows of different stacking aren't told apart. Wavenumbers are with the slab held still, so by the reduced mass the stretch of a bond to one of its atoms is too low, by up to about half where that atom is much the lighter. The layer is held still too, so the stretch of a heavy atom's bond to one of its light atoms can be several times too low. The layer's copies are spectators, and whatever the equation names is added to them. Every structure has that same count, which stay whole on the slab but are arranged anew, and its energy is taken against the layer alone, as its own search arranged it, which needn't be the lowest way. What is added can squeeze the spectators into the rest of a small cell, which can cost more than on a wide face at this coverage. Only a metal atom that is added, bare or in a complex, may bond to spectators, and not if one of its ligands is their like. Any other bond to one counts as another species, and so as another step. Whether such a layer would form, or last at a process's temperature, isn't tested here. Each reactant and product is at its lowest found, in a cell of its own with the whole layer. But Ru(cod)(CO)3* was sought by landing the free molecule, so a lower form may lie behind a barrier. A path may pass through such a form, and the values still count from the given one.", "the_layer_alone_in_rev-vdW-DF2": {"copies_by_their_bonds": {"C to 1 Ru": 9, "C to 3 Ru": 3}}, "search": "The learned potential PET-MAD began 64 scans, tried tops in 112 further arrangements of the spectators, and refined the lowest. DFT tried 1 of its lowest paths, and a lower one may exist. Moves between sites, of the spectators too, are taken to be faster than the step.", "known_errors": ["Against 15 barriers of small molecules on Ru, Rh, Ir and NiAl, derived from measurements (three are those of functionals that match molecular beams, one of them RPBE), the mean absolute error was 0.41 eV (46% of the mean size) in rev-vdW-DF2, 0.50 (55%) in r²SCAN+rVV10, 0.35 (39%) in optB88-vdW and 0.16 (18%) in RPBE. On average rev-vdW-DF2 put the 7 from the gas 0.56 eV (77%) too low, the 5 splittings on the surface 0.29 eV (31%) too low and the 3 recombinations 0.28 eV (22%) too high. In rev-vdW-DF2, 29 differences between them of over 0.2 eV (0.87 on average) were 58% off, and 86% had the right sign. So rev-vdW-DF2 missed our pass mark (0.2 eV and 25%, with differences under 50% off and 85% right in sign). RPBE met it. Trends between faces are barely tested. No measured case had a halogen, a precursor or a large ligand, or was on Mo or a silicide.", "In all 26 whole reactions that were checked against tabulated enthalpies (of metal halides, carbonyls and RuO₄), all four methods put the way from the gaseous precursor to the film too far uphill, by a mean 1.6 to 1.9 eV a molecule (47% to 57% of the mean size). Their spread doesn't show this error, and how it's shared among the steps is unknown.", "That check is of clean faces. Among spectators only two values were checked, water's binding among O on Ru and CO's barrier to burning among O on Rh (with 0.44 of a layer, against the measured 0.5), and the mean absolute error was 0.18 eV (20% of the mean size) in rev-vdW-DF2, 0.33 (37%) in r²SCAN+rVV10, 0.18 (21%) in optB88-vdW and 0.27 (30%) in RPBE. These are too few for a pass.", "A lower arrangement may exist. A fragment that is no step's reactant has seldom had such a start.", "Of 161 random states and tops on covered faces, a search twice as long from another seed found one lower by over 0.1 eV for 29 (18%), by 1.12 eV at most, and only a higher one for 25. It found one for 1 of the 2 that had none.", "In 14 random cases with no spin in the narrower cells, VASP's r²SCAN+rVV10 gave the saddles' heights over their two ends within 0.008 eV of this program's on average (1.0% of their mean size), and 0.04 eV at worst."], "outcome": "On the lowest proposed path DFT couldn't converge this step's saddle, so the barrier is only an estimate, which may be too high or too low. The top is no stationary point: DFT relaxed it with its reacting coordinates held where PET-MAD's path was highest, and with springs on any other bond within the adsorbate that was about to part. Its distances from the slab were held too, as a first relaxation slid away from that point or was otherwise unsound. ", "entrance": "PET-MAD pressed the molecule through the layer onto the slab and lifted it off in several ways, and DFT relaxed only the highest point of the lowest one or two, with the height of its centre held and springs that keep its bonds from stretching far, which can raise it. A point whose layer then moved by over 0.8 Å is passed over, so the easiest way in may be lower. It lay 3.7 Å from the slab, and at -0.24 eV against the free molecule in rev-vdW-DF2. So no clear barrier over the gas was seen, but the potential may hide one further in. The layer moved by up to 0.4 Å in that relaxation, so a point further in may lie higher.", "in_rev-vdW-DF2": {"apart": {"Ru(cod)(CO)3*": "Ru to 3 Ru; C to 3 Ru (×2); O to 1 Ru; C to 2 Ru"}, "at_the_top": {"bonds_to_the_slab_Å": {"Ru1–Ru(s)": [2.62, 2.66, 2.73], "C4–Ru(s)": [2.37], "C22–Ru(s)": [2.0, 2.07, 2.13], "C24–Ru(s)": [2.17, 2.2, 2.26], "O25–Ru(s)": [2.23], "C26–Ru(s)": [2.15, 2.35, 2.51], "O27–Ru(s)": [2.2]}, "own_bonds_Å": {"C2–C4": 1.39, "C4–C6": 1.5, "C6–C9": 1.55, "C9–C12": 1.51, "C12–C14": 1.34, "C14–C16": 1.5, "C2–C19": 1.5, "C16–C19": 1.55, "Ru1–O23": 2.15, "C22–O23": 1.26, "Ru1–C24": 1.95, "C24–O25": 1.23, "Ru1–C26": 1.92, "C26–O27": 1.23}, "bader_charge_e": -0.95, "bader_charges_e": {"Ru1": 0.65, "C2": -0.07, "C4": -0.13, "C6": 0.05, "C9": 0.03, "C12": -0.06, "C14": -0.04, "C16": 0.05, "C19": 0.05, "C22": 0.38, "O23": -1.06, "C24": 0.48, "O25": -1.04, "C26": 0.53, "O27": -1.08}, "work_function_eV": {"the_layer_alone": 6.45, "with_it": 5.8}, "to_the_nearest_spectators_Å": ["H8–O(l) 2.19", "H21–O(l) 2.33", "H20–O(l) 2.39"]}}, "notes": ["In RPBE the reactant lies above the free molecule at this structure, so barriers and rates from that state mean little there."], "notes_on_the_results": {"doubts": ["Ru(cod)(CO)3* has a ligand that touches its Ru only by another atom than the usual C, which is 2.71 Å away.", "Ru(cod)(CO)3* has a ligand that touches its Ru only by another atom than the usual C, which is 2.76 Å away.", "Ru(cod)(CO)3* on the clean face has a ligand that touches its Ru only by another atom than the usual C, which is 2.65 Å away.", "Ru(cod)(CO)3* on the clean face has a ligand that touches its Ru only by another atom than the usual C, which is 2.76 Å away."]}, "run_times": ["a search for a fragment's layers with the learned potential PET-MAD (162 atoms): 6,387 s on 16 vCPUs (Intel Xeon).", "anneals by molecular dynamics, and relaxations with a learned potential, and not DFT (124 atoms): 108 s on one shared H100.", "relaxations with a learned potential, and not DFT (124 atoms): 2 s on one shared H100.", "rev-vdW-DF2 relaxation of a slab in our DFT code, 4 runs (124 atoms): 232 to 694 s each on 16 vCPUs (AMD EPYC).", "rev-vdW-DF2 single point on a slab in our DFT code, with a search for lower electronic states, 3 runs (124 atoms): 91 to 3,045 s each on 16 vCPUs (AMD EPYC, Intel Xeon).", "a search for a fragment's poses with the learned potential PET-MAD (127 atoms): 1,693 s on 16 vCPUs (Intel Xeon).", "a search for a step's saddles with the learned potential PET-MAD, 2 runs (127 to 151 atoms): 4,880 to 7,578 s each on 16 vCPUs (AMD EPYC).", "a search for a fragment's poses among spectators with the learned potential PET-MAD (151 atoms): 2,486 s on 16 vCPUs (Intel Xeon).", "rev-vdW-DF2 search for a saddle and its ends in our DFT code, with the learned potential PET-MAD choosing the steps (151 atoms): 5,603 s on 16 vCPUs (AMD EPYC).", "r²SCAN+rVV10 single point on a slab in our DFT code, with a search for lower electronic states, 2 runs (124 to 151 atoms): 1,275 to 2,097 s each on 16 vCPUs (Intel Xeon).", "optB88-vdW single point on a slab in our DFT code, with a search for lower electronic states, 2 runs (124 to 151 atoms): 215 to 525 s each on 16 vCPUs (Intel Xeon).", "RPBE single point on a slab in our DFT code, with a search for lower electronic states, 2 runs (124 to 151 atoms): 147 to 228 s each on 16 vCPUs (AMD EPYC, Intel Xeon).", "rev-vdW-DF2 relaxation of a held top in our DFT code, with the learned potential PET-MAD choosing the steps (151 atoms): 314 s on 16 vCPUs (AMD EPYC).", "a run of our DFT code that needed more memory (151 atoms): 436 s on 16 vCPUs (AMD EPYC).", "rev-vdW-DF2 single point on a slab in our DFT code, with a search for lower electronic states (151 atoms): 1,988 s on 32 vCPUs (AMD EPYC).", "rev-vdW-DF2 force constants of an adsorbate by finite differences in our DFT code, 5 runs (151 atoms): 1,213 to 2,756 s each on 16 vCPUs (AMD EPYC, Intel Xeon)."]}